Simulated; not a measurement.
{"formula": "Y2NiPd3Al4", "space_group": "P-4m2", "property": "Bader charges", "method": {"name": "r²SCAN, with Bader's analysis of the density", "program": "our DFT code", "known_error": "In our tests on over 100 crystals, our DFT code's and VASP's mean charges of an element differed by 0.01 e in the median, and by about 0.3 e at most, in perchlorates, where our DFT code's match a calculation with all the electrons."}, "notes": ["Sites are numbered by element in the order of the structure's list, and are given only where an element's atoms differ by 0.05 e or more.", "A Bader charge is not an oxidation state: in a salt it's usually smaller, and in an alloy it also counts how the atoms share the space.", "Our own script averages the atoms' charges, and gives any maximum of the density on a bond between two like atoms of a non-metal or metalloid to those atoms.", "Electrons between the atoms, as in an electride, count as an atom's unless the density has a maximum there."], "values": {"mean_charges_e": {"Y": 1.77, "Ni": -1.49, "Pd": -2.66, "Al": 1.48}, "charges_of_unlike_sites_e": {"Pd1": -2.14, "Pd2": -2.93}, "mean_basin_volumes_Å3": {"Y": 16.0, "Ni": 20.8, "Pd": 30.0, "Al": 9.2}}, "structure": {"cell": {"a": 4.237, "c": 9.997}, "sites": [["Y", "2g", 0, 0.5, 0.2407], ["Ni", "1a", 0, 0, 0], ["Pd", "1b", 0.5, 0.5, 0], ["Pd", "2g", 0, 0.5, 0.636], ["Al", "1c", 0.5, 0.5, 0.5], ["Al", "1d", 0, 0, 0.5], ["Al", "2g", 0, 0.5, 0.8812]], "relaxed_in": "r²SCAN", "starting_structure": "a calculated one from the Alexandria database"}, "ground_state": {"method": "r²SCAN", "program": "our DFT code", "energy_above_hull_meV_per_atom": 69, "magnetic_order": "none"}, "run_times": {"this_property": ["Our DFT code, r²SCAN single point with Bader charges (10 atoms, 486 k-points): 52 s on 4 vCPUs (Intel Xeon)."]}}